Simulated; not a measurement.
{"formula": "La3Au2Zn4", "space_group": "C2/m", "property": "orbital make-up of the electronic states", "method": {"name": "r²SCAN, with Löwdin's projections of the states", "program": "our DFT code", "known_error": "In our tests on 61 crystals, our DFT code and VASP agreed within 0.05 eV on a centre and 1 point on a share nine times in ten, but another choice of orbitals often changes a share by 10 to 60% of itself, and typically moves a centre by 0.1 eV, or by 0.3 for an early metal's d and 0.7 for a metal's p."}, "notes": ["Our DFT code projects the states on free atoms' orbitals, made orthogonal by Löwdin's method, and our own script averages over energy, so counts and shares are approximate.", "A shell's centre is the mean energy of the middle 80% of its filled states, over all its element's atoms, and its marks are the means around their 10% and 90% points. Its count includes its share of the bonds, so a formally empty shell has one too.", "In our tests against measurement (in arXiv:1505.05245 and arXiv:2007.11150), r²SCAN put the d states of Zn and Cd 1.6 to 3.2 eV too high.", "Energies are from the Fermi level, and states are counted down to −12 eV, or −17 for La 5d and Zn 3d. A shell may have gaps between its marks, so its centre is a mean and needn't be a level. Weight in a distant band can pull a mark far out, and the centre too.", "Densities of states are of both spins, and are converged to about 5%, except beside narrow peaks and in dips. Those at the Fermi level are averaged over about 0.1 eV, so beside a steep edge they take in its tail.", "The rest of the states lies in shells that aren't named, such as most elements' outer s, or in no orbital, as between the atoms. Most metals' empty p shells aren't projected on, so their neighbours' counts and shares take in part of that weight.", "The d shell of La is wide enough to take in part of the neighbours' states, so its weight in the filled states and at the Fermi level can be too high.", "The f shell of La is empty in the free atom, so its count is mixed in from other states, and its weight in the filled states and at the Fermi level depends much on the projection.", "These states are calculated without spin–orbit coupling, which would split Au 5d."], "structure": {"cell": {"a": 10.989, "b": 4.595, "c": 8.845, "beta": 111.56}, "sites": [["La", "2a", 0, 0, 0], ["La", "4i", 0.3281, 0, 0.3373], ["Au", "4i", 0.3938, 0, 0.7268], ["Zn", "4i", 0.0429, 0, 0.3821], ["Zn", "4i", 0.2728, 0, 0.9444]], "relaxed_in": "r²SCAN", "starting_structure": "a calculated one from the Alexandria database"}, "values": {"filled_shells": {"La 5d": {"electrons_per_atom": 2.6, "centre_eV": -2.18, "lower_mark_eV": -5.8, "upper_mark_eV": -0.2}, "La 4f": {"electrons_per_atom": 0.2, "centre_eV": -1.55, "lower_mark_eV": -5.3, "upper_mark_eV": -0.1}, "Au 5d": {"electrons_per_atom": 9.6, "centre_eV": -4.94, "lower_mark_eV": -5.8, "upper_mark_eV": -4.3}, "Zn 3d": {"electrons_per_atom": 9.9, "centre_eV": -7.41, "lower_mark_eV": -7.7, "upper_mark_eV": -7.0}}, "states_at_the_fermi_level_per_eV_per_atom": 0.71, "mean_states_per_eV_per_atom_in_ranges_from_the_fermi_level": {"−1.5 to 0 eV": 0.55, "−0.3 to 0 eV": 0.7, "0 to 0.3 eV": 0.88, "0 to 1.5 eV": 0.71}, "shares_at_the_fermi_level_percent": {"La 5d": 52, "La 4f": 7, "Au 5d": 2, "the rest": 38}, "states_at_the_fermi_level_per_eV_per_atom_of_its_element": {"La 5d": 1.12, "La 4f": 0.16, "Au 5d": 0.063, "Zn 3d": 0.008}}, "ground_state": {"method": "r²SCAN", "program": "our DFT code", "energy_above_hull_meV_per_atom": 13, "magnetic_order": "none"}, "notes_on_the_results": {"notes": ["Within 1.5 eV of the Fermi level the density of states, per eV and atom and averaged over about 0.1 eV, is highest (0.91) at +0.20 eV. It stays above half of that from −1.13 to +1.13 eV. Within 1.5 eV of the Fermi level it is lowest (0.19) at the lower end of that range."]}, "run_times": {"this_property": ["Our DFT code, r²SCAN single point with density of states (9 atoms, 9×9×9 k-mesh, 17×17×17 k-mesh for the density of states): 98 s on 16 vCPUs (AMD EPYC)."]}}